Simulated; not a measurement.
{"formula": "BiSb3Te6", "space_group": "R3m", "property": "electric field gradients and quadrupole couplings", "method": {"name": "r²SCAN+rVV10", "program": "dft", "known_error": "These runs use's own PAW data, which differ from the ground state's."}, "notes": ["Spin–orbit coupling is left out, which can move the gradients at and beside Bi, Sb and Te. In our tests it moved some heavy elements' by next to nothing, and Bi's in Bi₂Se₃ by over half.", "The remaining notes are on the crystal's structure and ground state.", "The ground state's two gaps alone don't show whether spin–orbit coupling has inverted the bands.", "Without spin–orbit coupling, the gap in r²SCAN+rVV10 of a compound of Pb, Bi or Po can be far wider than the real one, as it is in PbTe and Bi₂Te₃.", "With spin–orbit coupling a gap in r²SCAN+rVV10 is usually too narrow, unless the bands are inverted, so it needn't be nearer the real one than the gap without."], "values": {"sites": {"Bi": {"Vzz_1e21_V_per_m2": 4.57, "asymmetry": 0.0, "Vzz_axis": "along c", "isotope": "209Bi", "quadrupole_coupling_size_MHz": 46.6, "highest_NQR_line_MHz": 7.77}, "Sb1": {"Vzz_1e21_V_per_m2": 0.49, "asymmetry": 0.0, "isotope": "121Sb", "quadrupole_coupling_size_MHz": 6.46, "highest_NQR_line_MHz": 1.94}, "Sb2": {"Vzz_1e21_V_per_m2": 0.63, "asymmetry": 0.0, "isotope": "121Sb", "quadrupole_coupling_size_MHz": 8.33, "highest_NQR_line_MHz": 2.5}, "Sb3": {"Vzz_1e21_V_per_m2": 0.79, "asymmetry": 0.0, "isotope": "121Sb", "quadrupole_coupling_size_MHz": 10.4, "highest_NQR_line_MHz": 3.11}, "Te1": {"Vzz_1e21_V_per_m2": -4.71, "asymmetry": 0.0}, "Te2": {"Vzz_1e21_V_per_m2": 12.3, "asymmetry": 0.0}, "Te3": {"Vzz_1e21_V_per_m2": -5.22, "asymmetry": 0.0}, "Te4": {"Vzz_1e21_V_per_m2": -0.26, "asymmetry": 0.0}, "Te5": {"Vzz_1e21_V_per_m2": 10.8, "asymmetry": 0.0}, "Te6": {"Vzz_1e21_V_per_m2": -5.31, "asymmetry": 0.0}}}, "structure": {"cell": {"a": 4.309, "c": 62.289}, "sites": [["Bi", "3a", 0, 0, 0], ["Sb", "3a", 0, 0, 0.1035], ["Sb", "3a", 0, 0, 0.5], ["Sb", "3a", 0, 0, 0.6017], ["Te", "3a", 0, 0, 0.1937], ["Te", "3a", 0, 0, 0.2999], ["Te", "3a", 0, 0, 0.4098], ["Te", "3a", 0, 0, 0.6949], ["Te", "3a", 0, 0, 0.8017], ["Te", "3a", 0, 0, 0.9081]], "relaxed_in": "r²SCAN+rVV10", "starting_structure": "a calculated one from the Materials Project"}, "ground_state": {"method": "r²SCAN+rVV10", "program": "dft", "energy_above_hull_meV_per_atom": 0, "magnetic_order": "none"}, "notes_on_the_results": {"notes": ["The gradients are for atoms at rest. Vzz is the tensor's principal value of largest size. A coupling is the size of eQVzz/h, for the isotope's tabulated quadrupole moment Q (Stone, IAEA, INDC(NDS)-0833, 2021, and for Bi arXiv:2503.19488). A site's number counts its element's sites in the structure's order.", "By Löwdin's projections in the DFT code, Bi's p orbital along the axis of Vzz holds 0.86 electrons, and the two across it 0.89 each on average. These counts move charge from anions to cations, so they compare only between sites with like neighbours, and to about 0.03 electron. In our tests an imbalance of under 0.2 electron followed the gradient poorly."]}, "run_times": {"this_property": ["r²SCAN+rVV10 single point with electric field gradients (10 atoms, 1,323 k-points): 2.1 min on 4 vCPUs (Intel Xeon).", "r²SCAN+rVV10 single point with electric field gradients on a coarser k-mesh as a check (10 atoms, 625 k-points): 84 s on 4 vCPUs (Intel Xeon).", "r²SCAN+rVV10 single point (10 atoms, 169 k-points): 84 s on 4 vCPUs (Intel Xeon).", "Together these used 20 vCPU-minutes."]}}